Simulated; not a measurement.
{"formula": "C12H16Br2CuN4O2", "space_group": "P-1", "property": "orbital make-up of the electronic states", "method": {"name": "r²SCAN+rVV10, with Löwdin's projections of the states", "program": "our DFT code", "known_error": "In our tests on 61 crystals, our DFT code and VASP agreed within 0.05 eV on a centre and 1 point on a share nine times in ten, but another choice of orbitals often changes a share by 10 to 60% of itself, and typically moves a centre by 0.1 eV, or by 0.3 for an early metal's d and 0.7 for a metal's p."}, "notes": ["Our DFT code projects the states on free atoms' orbitals, made orthogonal by Löwdin's method, and our own script averages over energy, so counts and shares are approximate.", "A shell's centre is the mean energy of the middle 80% of its filled states, over all its element's atoms, and its marks are the means around their 10% and 90% points. Its count includes its share of the bonds, so a formally empty shell has one too.", "What a shell has below the lowest energy that is counted, as in the 2s bands of N, O and F, is left out, so its count can be short.", "Energies are from the valence-band top, and states are counted down to −12 eV. A shell may have gaps between its marks, so its centre is a mean and needn't be a level. Weight in a distant band can pull a mark far out, and the centre too.", "The shares of the highest filled and the lowest empty state are means over any states that are degenerate with them. Those within 0.3 eV can differ, since a flatter band nearby can outweigh that state.", "The rest of the states lies in shells that aren't named, such as most elements' outer s, or in no orbital, as between the atoms. Most metals' empty p shells aren't projected on, so their neighbours' counts and shares take in part of that weight.", "These states are calculated without spin–orbit coupling, which would split Br 4p.", "The remaining notes are on the crystal's structure and ground state.", "r²SCAN binds monovalent Cu in halides too weakly against divalent Cu and the metal, by 0.3 to 0.5 eV for each Cu atom in our tests against measurement. So it makes the real CuCl, CuBr and CuI unstable, and halides with less Cu too stable.", "Without a U, the gap in r²SCAN+rVV10 of a compound with moments on an open d shell can be several times too narrow.", "r²SCAN+rVV10 can choose the wrong magnetic order, or give one to a crystal that really has none."], "values": {"filled_shells": {"N 2p": {"electrons_per_atom": 3.3, "centre_eV": -4.79, "lower_mark_eV": -9.2, "upper_mark_eV": -1.6}, "H 1s": {"electrons_per_atom": 0.7, "centre_eV": -5.71, "lower_mark_eV": -9.7, "upper_mark_eV": -3.0}, "Cu 3d": {"electrons_per_atom": 9.4, "centre_eV": -2.31, "lower_mark_eV": -4.0, "upper_mark_eV": -0.9}, "C 2p": {"electrons_per_atom": 2.6, "centre_eV": -5.6, "lower_mark_eV": -9.1, "upper_mark_eV": -2.0}, "O 2p": {"electrons_per_atom": 4.2, "centre_eV": -5.12, "lower_mark_eV": -9.1, "upper_mark_eV": -1.6}, "Br 4p": {"electrons_per_atom": 5.6, "centre_eV": -1.46, "lower_mark_eV": -3.2, "upper_mark_eV": -0.5}}, "shares_within_0.3_eV_of_the_valence_band_top_percent": {"Br 4p": 53, "Cu 3d": 25, "N 2p": 11, "C 2p": 4, "H 1s": 1, "the rest": 5}, "shares_within_0.3_eV_of_the_conduction_band_bottom_percent": {"Cu 3d": 49, "Br 4p": 28, "N 2p": 12, "C 2p": 3, "H 1s": 1, "the rest": 7}, "shares_of_the_highest_filled_state_percent": {"Br 4p": 65, "Cu 3d": 19, "N 2p": 7, "C 2p": 4, "H 1s": 1, "O 2p": 1, "the rest": 3}, "shares_of_the_lowest_empty_state_percent": {"Cu 3d": 51, "Br 4p": 27, "N 2p": 12, "C 2p": 2, "H 1s": 2, "the rest": 7}}, "structure": {"cell": {"a": 3.852, "b": 7.888, "c": 12.355, "alpha": 86.91, "beta": 84.45, "gamma": 85.05}, "sites": [["N", "2i", 0.007, 0.1653, 0.8702], ["N", "2i", 0.0628, 0.6044, 0.3063], ["H", "2i", 0.0805, 0.575, 0.7946], ["H", "2i", 0.0846, 0.6297, 0.5132], ["H", "2i", 0.1235, 1.0178, 0.2293], ["H", "2i", 0.1368, 0.3685, 0.9542], ["H", "2i", 0.2102, 0.8802, 0.6139], ["H", "2i", 0.359, 0.1286, 0.45], ["H", "2i", 0.5088, 0.703, 0.6413], ["H", "2i", 0.5182, 0.615, 0.4501], ["Cu", "1a", 0, 0, 0], ["C", "2i", 0.0316, 0.4425, 0.7886], ["C", "2i", 0.0646, 0.3301, 0.8773], ["C", "2i", 0.0768, 0.8855, 0.2237], ["C", "2i", 0.116, 0.7672, 0.3117], ["C", "2i", 0.309, 0.7021, 0.4866], ["C", "2i", 0.4241, 0.7953, 0.5781], ["O", "2i", 0.2137, 0.8273, 0.4021], ["Br", "2i", 0.4391, 0.806, 0.9044]], "relaxed_in": "r²SCAN+rVV10", "starting_structure": "a measured one from the Crystallography Open Database"}, "ground_state": {"method": "r²SCAN+rVV10", "program": "our DFT code", "energy_above_hull_meV_per_atom": 252, "magnetic_order": "antiferromagnetic"}, "run_times": {"this_property": ["Our DFT code, r²SCAN+rVV10 single point with density of states (74 atoms, 48 k-points, 280-point k-mesh for the density of states, spin-polarised): 3.9 min on 16 vCPUs (AMD EPYC)."]}}